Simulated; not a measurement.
{"formula": "MgZnS2", "space_group": "P-4m2", "property": "point defect", "of": {"defect": "S vacancy"}, "method": {"name": "DD-RSH-CAM supercell at one k-point, with the atoms held where r²SCAN left them after a search in PBEsol, and corrected for its size", "program": "VASP 6.6.1, with our DFT code for the band gap and the permittivities, and pydefect 0.10.1 for the correction", "known_error": "Seven anion vacancies' levels were 0.2 eV from measured ones on average."}, "notes": ["Charges from +2 to −2 were calculated, in a supercell of 48 atoms whose images lie 10.3 Å apart. There, at one mean-value k-point, away from Γ, VASP relaxed 13 defect structures with PBEsol, and then, with r²SCAN, the best at each charge that the defect held. A relaxation stops, often at its first step in the second functional, once it is predicted to gain under 4 meV more in the first or 8 meV in the second, and that gain is counted. One that runs out of steps may have up to 50 meV left. The size correction (after Kumagai and Oba) uses a static permittivity of 7.2 to 7.5 by axis.", "The remaining notes are on the crystal's structure and ground state.", "The gap in r²SCAN is typically 20 to 30% too narrow, by our tests."], "caution": "Some of these results are doubtful; see the notes after them.", "values": {"host_band_gap_eV": 4.71, "stable_charges": [2, 0, -1, -2], "further_charges_may_be_stable": true, "transition_levels": [{"charges": "+2/0", "above_valence_band_eV": 2.58, "below_conduction_band_eV": 2.13}, {"charges": "0/-1", "above_valence_band_eV": 4.26, "below_conduction_band_eV": 0.46}, {"charges": "-1/-2", "above_valence_band_eV": 4.71, "below_conduction_band_eV": 0.0}]}, "structure": {"cell": {"a": 3.901, "c": 5.545}, "sites": [["Mg", "1a", 0, 0, 0], ["Zn", "1c", 0.5, 0.5, 0.5], ["S", "2g", 0, 0.5, 0.2626]], "relaxed_in": "r²SCAN", "starting_structure": "a calculated one from the Materials Project"}, "ground_state": {"method": "r²SCAN", "program": "our DFT code", "energy_above_hull_meV_per_atom": 31, "magnetic_order": "none"}, "notes_on_the_results": {"notes": ["VASP then ran DD-RSH-CAM on five of the defect's structures and on the perfect cell, with the atoms held. Those are the states that were stable in r²SCAN or might become so, and the hybrid hasn't tested any other charge. The valence-band top is the perfect cell's highest level, moved by r²SCAN's step from its k-point to the true top, and the gap of 4.7 eV is DD-RSH-CAM's by our DFT code. DD-RSH-CAM's share of exact exchange falls from 100% at short range to 22% at long range, which is the inverse of the crystal's electronic permittivity, and is half way between at 0.4 Å.", "As the Fermi level rises through the gap, the defect's charge goes from +2 to 0, then −1, then −2. (+2/0) lies 2.58 eV above the valence-band top and 2.13 eV below the conduction-band bottom. It takes more than one electron at once, but there the charge +1 lies 0.09 eV higher, so near that a negative U isn't shown. (0/−1) lies 4.26 eV above the valence-band top and 0.46 eV below the conduction-band bottom. (−1/−2) lies 4.71 eV above the valence-band top and 0.00 eV below the conduction-band bottom.", "Counting from the valence-band top, the study from r²SCAN's energies, in HSE06's gap of 3.8 eV, has (+2/0) at 2.02 eV; (0/−1) at 3.45 eV. That puts (+2/0) 1.79 eV and (0/−1) 0.36 eV below HSE06's conduction-band bottom.", "At a charge of +2, its 2 nearest Zn (at first 2.35 Å away) move about 0.65 Å outwards, and its 2 nearest Mg (at first 2.43 Å away) move about 0.55 Å outwards. At a charge of 0, its 2 nearest Zn (at first 2.35 Å away) move by 0.2 to 0.4 Å inwards, and its 2 nearest Mg (at first 2.43 Å away) move about 0.25 Å inwards. At a charge of −1, with one unpaired electron and 60% of the atoms' spin on two Zn, its 2 nearest Zn (at first 2.35 Å away) move about 0.4 Å inwards, and its 2 nearest Mg (at first 2.43 Å away) move about 0.45 Å inwards. At a charge of −2, its 2 nearest Zn (at first 2.35 Å away) move about 0.45 Å inwards, and its 2 nearest Mg (at first 2.43 Å away) move about 0.55 Å inwards.", "That near the conduction-band bottom, and at so high a charge, (−1/−2) may not lie in the gap at all, given the error of the correction for the cell's size."]}, "run_times": {"this_property": ["Our DFT code, r²SCAN DFPT permittivity and Born charges with their ground state (4 atoms, 96 k-points, further k-points of its own for the field's response): 17 s on 4 vCPUs (Intel Xeon Platinum 8488C).", "Our DFT code, RPA@r²SCAN dielectric matrix at one q-point with its ground state (4 atoms, 4 k-points, 757 empty bands, 150 eV screening cutoff): 4 s on 4 vCPUs (AMD EPYC).", "Our DFT code, DD-RSH-CAM single point (4 atoms, 64 k-points): 5 s on 16 vCPUs (AMD EPYC).", "Our DFT code, r²SCAN single point (4 atoms, 96 k-points): 4 s on 4 vCPUs (AMD EPYC).", "Our DFT code, HSE06 single point (4 atoms, 64 k-points): 4 s on 16 vCPUs (AMD EPYC).", "Our DFT code, r²SCAN single point with band energies (4 atoms, 216 k-points, bands at 4 k-points): 5 s on 4 vCPUs (Intel Xeon 6975P-C).", "Our DFT code, r²SCAN DFPT Γ-point phonons, permittivity and Born charges with their ground state (4 atoms, 96 k-points, further k-points of its own for the field's response): 24 s on 4 vCPUs (Intel Xeon 6975P-C).", "pydefect, finite-size charge corrections, 18 runs: 1 to 3 s each on 4 vCPUs, summing to 40 s.", "Its runs, timed or not, include those on the perfect crystal, and the semilocal search for the defect's structures."]}}